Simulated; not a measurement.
{"formula": "Ag2In2GeSe6", "space_group": "Cc", "property": "the gap and the moments in HISS, a hybrid with two range separations", "method": {"name": "a middle-range hybrid, starting from the crystal as relaxed in r²SCAN+rVV10", "program": "dft", "run_in": "HISS", "in_general": "HISS has exact exchange only at middle range (Lucero et al., 2012). Spin–orbit coupling and zero-point motion are left out. Allowing for those, in our tests it usually beat HSE06 in main-group semiconductors above 1.5 eV (tetrahedral ones mostly within 0.3), copper and silver halides, and wide-gap ionic crystals, though there it stays too narrow. Narrower gaps were too wide, and transition-metal oxides' by up to 3 eV. The DFT code gives the levels and the moments, and our own scripts find the band edges among them.", "caveats": ["The authors of HISS fitted its three parameters partly to the band gaps of a small set of solids, and this crystal may have been among them."]}, "notes": ["The DFT code calculated the crystal as relaxed in r²SCAN+rVV10, with no atom moved, in HISS, which has exact exchange only at middle range, on PBE: at most 36%, where two electrons are 0.8 Å apart, and none where they meet or are far apart."], "values": {"band_gap_by_HISS_in_eV": 1.73, "excess_of_the_least_direct_gap_over_the_band_gap_by_HISS_in_eV": 0}, "structure": {"cell": {"a": 12.758, "b": 7.512, "c": 12.707, "beta": 109.69}, "sites": [["Ag", "4a", 0, 0.0906, 0], ["Ag", "4a", 0.2044, 0.2883, 0.6659], ["In", "4a", 0.0231, 0.4051, 0.3102], ["In", "4a", 0.3406, 0.0632, 0.0084], ["Ge", "4a", 0.2747, 0.2364, 0.2502], ["Se", "4a", 0.0135, 0.2612, 0.4942], ["Se", "4a", 0.1953, 0.0082, 0.8072], ["Se", "4a", 0.1967, 0.2666, 0.0567], ["Se", "4a", 0.2305, 0.4863, 0.3374], ["Se", "4a", 0.3941, 0.2347, 0.6217], ["Se", "4a", 0.4674, 0.2455, 0.2949]], "relaxed_in": "r²SCAN+rVV10", "starting_structure": "a measured one from the Crystallography Open Database"}, "notes_on_the_results": {"notes": ["Band gap (HISS): 1.73 eV, direct, at Γ. r²SCAN+rVV10's own gap is 0.77 eV, and direct."]}, "run_times": {"this_calculation": ["HISS single point with band energies (22 atoms, 30 k-points, bands at 4 k-points): 6.5 min on 32 vCPUs (AMD EPYC)."]}}